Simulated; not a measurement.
{"material": "TiGe₂ on β-Ga₂O₃(001)", "family": "contacts to zinc oxide and gallium oxide", "design": {"semiconductor": "beta-Ga2O3", "face": "(001)", "contact": "TiGe2"}, "name": "TiGe₂ on β-Ga₂O₃(001)", "semiconductor": "beta-Ga2O3", "semiconductor_face": "(001)", "contact": "TiGe2", "contact_structure": "C54", "contact_space_group": "Fddd", "spin": "none, so any magnetic order is left out", "terminating_element": null, "segregated_element": null, "method": "Periodic cells of alternating semiconductor and contact, each with two interfaces and its own orientation of the contact, which takes the strain. The learned potential PET-MAD chose each cell's endings and arrangement. The DFT code then relaxed all but the semiconductor's middle in r²SCAN (PAW, 480 eV). A barrier joins r²SCAN's Fermi level to the bulk's HSE06 band edges through the electrostatic potential in that middle. It and the interface energy are means of the cell's two interfaces. The interface energy is against the bulk semiconductor and the strained contact, whose strain energy is the learned potential's, at the chemical potentials given, which are in the middle of any range that is left free, and against the pure element for any added atoms. That with no reservoir has each cell at the potentials that favour it least, of those that the two crystals allow. A relaxation has settled once its forces are under 0.12 eV/Å and the next step promises under 0.03 eV, or once they are under 0.35 eV/Å and two steps have gained under 0.03 eV.", "check_against_measurements": {"summary": "This method failed its comparison with measurements on such contacts. Against published electron barriers of 28 contacts on ZnO and β-Ga₂O₃, it was 0.57 eV off (root mean square), and 0.28 eV too low on average. The difference between two contacts was 0.75 eV off, which is worse than the 0.25 eV of predicting none, as it makes barriers vary with the metal far more than measured ones do. Compounds and interface energies are unchecked. That comparison came before the search was made to favour stoichiometric faces, and a rerun of most of its cases was still worse than predicting none. The calculated gaps of ZnO and β-Ga₂O₃ are only 2.50 and 4.19 eV, against a measured 3.35 (as quoted in Allen's thesis, University of Canterbury, 2008) and 4.88 (as quoted by Mock et al., Physical Review B 96, 245205, 2017), so hole barriers are probably too low. So these values are this method's, and aren't known to be a real contact's.", "properties": {}}, "notes": ["every interface is clean and at 0 K; the search lets the outer 3 to 4 Å of each crystal mix, which for a reactive metal can take up most or all of the contact, as that may be only 11 Å thick", "the search is short and can miss the lowest arrangement, and the barriers have no image lowering or band bending", "the k-mesh is shifted to leave out the zone's centre, so states at a band's very edge aren't sampled; a negative barrier means that the Fermi level lies in the band, and its size is rough", "in choosing the cells, any more or less O than a stoichiometric face has was priced at whichever end of the semiconductor's range of chemical potentials favours it least"], "caution": "Some of these results are doubtful; see the notes after them.", "electron_barrier_eV": 0.05, "hole_barrier_eV": 4.13, "hse06_band_gap_eV": 4.19, "interface_energy_J_per_m2": -0.49, "interface_energy_with_no_reservoir_J_per_m2": 1.09, "values_are": "means over the cells", "cells_without_a_result": 0, "barrier_standard_error_eV": 0.18, "barrier_standard_error_is": "from the difference between a cell's two interfaces", "chemical_potentials_against_the_elements_eV": {"Ga": -2.61, "O": -1.74, "Ti": -0.6, "Ge": -0.3}, "cells": [{"contact_face": "(111)", "contact_strains_percent": [3.0, -1.1], "area_angstrom2": 74.5, "formula": "Ga64Ge40O105Ti25", "electron_barrier_eV": 0.02, "hole_barrier_eV": 4.17, "interface_energy_J_per_m2": -1.07, "rough_electron_barriers_at_the_semiconductors_upper_and_lower_faces_from_the_field_in_its_middle_eV": [0.3, -0.26], "k_mesh": [4, 2, 1], "largest_force_eV_per_angstrom": 0.061, "relaxation_settled": true, "thickest_mixed_layer_angstrom": 0.8, "contact_atoms": 65, "contact_atoms_over_3.6_angstrom_from_the_semiconductors": 36, "structure_from_the_learned_potential": {"lattice_angstrom": [[6.077, 0.0, 0.0], [3.038, 12.256, 0.0], [2.787, 4.823, 38.666]], "species": ["Ge", "Ge", "Ge", "Ge", "Ge", "Ge", "Ge", "Ge", "Ge", "Ti", "Ti", "Ti", "Ti", "Ti", "Ti", "Ge", "O", "O", "O", "O", "O", "O", "O", "O", "Ga", "Ga", "Ga", "O", "O", "Ga", "O", "O", "Ga", "Ga", "Ga", "Ga", "O", "O", "O", "O", "O", "O", "O", "O", "Ga", "Ga", "Ga", "Ga", "O", "O", "O", "O", "Ga", "Ga", "Ga", "Ga", "O", "O", "O", "O", "O", "O", "O", "O", "Ga", "Ga", "Ga", "Ga", "O", "O", "O", "O", "Ga", "Ga", "Ga", "Ga", "O", "O", "O", "O", "O", "O", "O", "O", "Ga", "Ga", "Ga", "Ga", "O", "O", "O", "O", "Ga", "Ga", "Ga", "Ga", "O", "O", "O", "O", "O", "O", "O", "O", "Ga", "Ga", "Ga", "Ga", "O", "O", "O", "O", "Ga", "Ga", "Ga", "Ga", "O", "O", "O", "O", "O", "O", "O", "O", "Ga", "Ga", "Ga", "Ga", "O", "O", "O", "O", "Ga", "Ga", "Ga", "Ga", "O", "O", "O", "O", "O", "O", "O", "O", "Ga", "Ga", "Ga", "Ga", "O", "O", "O", "O", "Ga", "Ga", "Ga", "Ga", "O", "O", "O", "O", "O", "O", "O", "O", "Ga", "Ga", "Ga", "Ga", "O", "O", "O", "Ga", "O", "Ga", "Ga", "Ga", "O", "O", "O", "O", "O", "O", "O", "Ti", "Ti", "Ti", "O", "Ge", "O", "Ge", "Ti", "Ti", "Ge", "Ti", "Ti", "Ge", "Ge", "Ge", "Ge", "Ge", "Ge", "Ge", "Ge", "Ge", "Ge", "Ge", "Ge", "Ti", "Ti", "Ti", "Ti", "Ti", "Ti", "Ge", "Ge", "Ge", "Ge", "Ge", "Ge", "Ge", "Ge", "Ge", "Ge", "Ge", "Ge", "Ti", "Ti", "Ti", "Ti", "Ti", "Ti", "Ge", "Ge", "Ge"], "cartesian_positions_angstrom": [[4.865, 2.119, -15.16], [4.986, 10.267, -15.03], [1.752, 6.152, -14.941], [2.825, 3.79, -14.876], [9.019, 11.873, -14.741], [5.32, 7.836, -14.219], [2.935, 0.475, -13.87], [5.896, 4.576, -13.834], [2.667, 8.323, -13.78], [0.87, 2.138, -13.611], [7.089, 10.391, -13.318], [3.666, 5.913, -12.945], [3.584, 2.91, -12.707], [6.901, 6.663, -12.46], [4.224, 11.377, -12.303], [4.953, 0.731, -12.324], [1.732, 3.002, -12.062], [2.81, 10.237, -11.833], [5.825, 10.249, -11.828], [4.146, 4.261, -11.57], [2.427, 6.246, -11.4], [5.934, 6.331, -10.788], [1.482, 0.052, -10.674], [4.584, 0.115, -10.592], [1.566, 3.248, -10.227], [5.957, 9.498, -10.154], [2.899, 9.497, -10.142], [7.473, 8.45, -10.065], [4.425, 8.461, -10.031], [4.582, 3.386, -10.001], [6.079, 2.365, -9.875], [3.1, 2.302, -9.842], [7.561, 6.536, -9.627], [3.034, 0.408, -9.504], [6.069, 0.447, -9.428], [4.656, 6.669, -9.417], [1.566, 4.685, -9.021], [6.051, 10.789, -8.832], [3.017, 10.781, -8.809], [4.567, 4.77, -8.802], [3.023, 6.768, -8.298], [6.126, 6.754, -8.138], [1.512, 0.617, -8.117], [4.556, 0.603, -8.068], [3.033, 4.852, -7.448], [4.552, 10.95, -7.409], [7.601, 10.97, -7.392], [6.063, 4.866, -7.381], [4.566, 9.009, -7.219], [7.608, 9.039, -7.207], [6.068, 2.961, -7.16], [3.037, 2.955, -7.159], [3.039, 8.058, -6.833], [1.515, 1.964, -6.804], [4.551, 1.957, -6.785], [6.096, 8.092, -6.781], [6.07, 11.289, -6.281], [4.536, 5.251, -6.276], [3.049, 11.306, -6.272], [1.528, 5.218, -6.312], [3.035, 7.601, -5.075], [1.518, 1.489, -5.056], [6.08, 7.597, -5.047], [4.556, 1.482, -5.042], [6.076, 10.878, -4.484], [4.557, 4.751, -4.484], [3.038, 10.878, -4.484], [1.519, 4.751, -4.484], [3.038, 3.757, -4.196], [4.557, 9.885, -4.196], [6.076, 3.757, -4.196], [7.596, 9.885, -4.196], [3.038, 1.848, -3.866], [4.557, 7.976, -3.866], [6.076, 1.848, -3.866], [7.596, 7.976, -3.866], [6.076, 12.213, -3.178], [4.557, 6.085, -3.178], [3.038, 12.213, -3.178], [1.519, 6.085, -3.178], [3.038, 8.141, -2.462], [1.519, 2.013, -2.462], [6.076, 8.141, -2.462], [4.557, 2.013, -2.462], [3.038, 6.251, -1.775], [1.519, 0.123, -1.775], [6.076, 6.251, -1.775], [4.557, 0.123, -1.775], [3.038, 4.341, -1.445], [4.557, 10.469, -1.445], [6.076, 4.341, -1.445], [7.596, 10.469, -1.445], [3.038, 9.476, -1.156], [1.519, 3.348, -1.156], [6.076, 9.476, -1.156], [4.557, 3.348, -1.156], [3.038, 0.476, -0.616], [4.557, 6.604, -0.616], [6.076, 0.476, -0.616], [7.596, 6.604, -0.616], [3.038, 9.008, 0.616], [1.519, 2.88, 0.616], [6.076, 9.008, 0.616], [4.557, 2.88, 0.616], [3.038, 0.008, 1.156], [4.557, 6.136, 1.156], [6.076, 0.008, 1.156], [7.596, 6.136, 1.156], [3.038, 5.143, 1.445], [4.557, 11.271, 1.445], [6.076, 5.143, 1.445], [7.596, 11.271, 1.445], [3.038, 3.233, 1.775], [4.557, 9.361, 1.775], [6.076, 3.233, 1.775], [7.596, 9.361, 1.775], [3.038, 1.343, 2.462], [4.557, 7.471, 2.462], [6.076, 1.343, 2.462], [7.596, 7.471, 2.462], [3.038, 9.527, 3.178], [1.519, 3.399, 3.178], [6.076, 9.527, 3.178], [4.557, 3.399, 3.178], [3.038, 7.636, 3.866], [1.519, 1.509, 3.866], [6.076, 7.636, 3.866], [4.557, 1.509, 3.866], [3.038, 5.727, 4.196], [4.557, 11.855, 4.196], [6.076, 5.727, 4.196], [7.596, 11.855, 4.196], [3.038, 10.861, 4.484], [1.519, 4.734, 4.484], [6.076, 10.861, 4.484], [4.557, 4.734, 4.484], [3.043, 1.878, 5.052], [4.556, 8.007, 5.043], [6.074, 1.894, 5.035], [7.597, 7.992, 5.056], [3.047, 10.412, 6.283], [1.513, 4.285, 6.276], [6.076, 10.411, 6.288], [4.552, 4.313, 6.296], [6.073, 1.408, 6.772], [4.556, 7.534, 6.786], [3.056, 1.392, 6.8], [7.594, 7.517, 6.806], [1.518, 0.442, 7.152], [6.064, 6.554, 7.17], [4.572, 0.418, 7.172], [3.046, 6.561, 7.214], [3.024, 4.646, 7.406], [6.077, 4.639, 7.419], [7.597, 10.762, 7.413], [4.564, 10.789, 7.426], [3.059, 2.756, 8.109], [6.05, 2.727, 8.114], [7.612, 8.856, 8.133], [4.548, 8.85, 8.134], [1.51, 4.815, 8.828], [3.044, 10.93, 8.845], [6.055, 10.924, 8.881], [4.577, 4.76, 8.937], [1.526, 2.846, 9.313], [3.055, 9.01, 9.461], [6.083, 9.043, 9.477], [4.499, 2.932, 9.644], [1.534, 0.995, 9.887], [6.139, 7.146, 9.921], [4.44, 1.056, 9.95], [6.018, 0.121, 9.998], [3.024, 7.112, 10.068], [4.601, 6.147, 10.122], [1.518, 6.06, 10.231], [6.017, 12.166, 10.353], [7.617, 9.458, 10.653], [6.207, 3.168, 10.704], [4.578, 9.186, 10.734], [2.884, 3.365, 10.734], [8.945, 11.869, 11.798], [7.36, 5.388, 11.974], [4.7, 6.167, 12.01], [1.462, 3.425, 12.013], [7.917, 10.327, 12.235], [4.469, 8.123, 12.301], [2.059, 1.773, 12.844], [5.672, 11.365, 12.84], [2.981, 9.005, 12.948], [5.235, 3.002, 13.392], [5.916, 5.59, 13.385], [0.559, 0.639, 13.358], [6.262, 8.903, 13.847], [3.329, 1.618, 14.411], [3.688, 9.822, 14.63], [7.74, 11.63, 14.776], [1.523, 3.704, 14.866], [4.461, 7.185, 14.987], [4.601, 4.388, 15.55], [1.498, 0.1, 15.738], [7.658, 8.309, 15.861], [5.609, 1.85, 15.985], [2.336, 5.836, 16.094], [5.6, 9.977, 16.265], [8.707, 10.757, 17.097], [2.588, 2.558, 17.088], [5.672, 6.632, 17.219], [3.631, 0.167, 17.293], [6.64, 4.18, 17.416], [3.681, 8.344, 17.356], [6.682, 9.105, 18.369], [0.582, 0.97, 18.292], [3.634, 5.016, 18.31], [4.702, 10.843, 18.745], [4.695, 2.638, 18.671], [1.762, 6.781, 18.72], [7.696, 11.724, 19.607], [1.637, 3.519, 19.68], [4.659, 7.601, 19.658], [2.584, 9.241, 20.008], [2.561, 1.038, 19.975], [5.604, 5.068, 20.023], [5.65, 10.037, 21.069], [5.593, 1.798, 21.081], [2.547, 5.887, 21.016], [3.669, 11.696, 21.225], [3.647, 3.509, 21.338], [6.667, 7.645, 21.259], [3.592, 8.435, 22.245], [3.581, 0.252, 22.247], [6.669, 4.331, 22.321], [7.808, 10.243, 22.579], [1.668, 1.946, 22.609], [4.661, 6.042, 22.522]]}, "structure_relaxed_in_r2scan": {"lattice_angstrom": [[6.077, 0.0, 0.0], [3.038, 12.256, 0.0], [2.794, 4.625, 38.612]], "species": ["Ge", "Ge", "Ge", "Ge", "Ge", "Ge", "Ge", "Ge", "Ge", "Ti", "Ti", "Ti", "Ti", "Ti", "Ti", "Ge", "O", "O", "O", "O", "O", "O", "O", "O", "Ga", "Ga", "Ga", "O", "O", "Ga", "O", "O", "Ga", "Ga", "Ga", "Ga", "O", "O", "O", "O", "O", "O", "O", "O", "Ga", "Ga", "Ga", "Ga", "O", "O", "O", "O", "Ga", "Ga", "Ga", "Ga", "O", "O", "O", "O", "O", "O", "O", "O", "Ga", "Ga", "Ga", "Ga", "O", "O", "O", "O", "Ga", "Ga", "Ga", "Ga", "O", "O", "O", "O", "O", "O", "O", "O", "Ga", "Ga", "Ga", "Ga", "O", "O", "O", "O", "Ga", "Ga", "Ga", "Ga", "O", "O", "O", "O", "O", "O", "O", "O", "Ga", "Ga", "Ga", "Ga", "O", "O", "O", "O", "Ga", "Ga", "Ga", "Ga", "O", "O", "O", "O", "O", "O", "O", "O", "Ga", "Ga", "Ga", "Ga", "O", "O", "O", "O", "Ga", "Ga", "Ga", "Ga", "O", "O", "O", "O", "O", "O", "O", "O", "Ga", "Ga", "Ga", "Ga", "O", "O", "O", "O", "Ga", "Ga", "Ga", "Ga", "O", "O", "O", "O", "O", "O", "O", "O", "Ga", "Ga", "Ga", "Ga", "O", "O", "O", "Ga", "O", "Ga", "Ga", "Ga", "O", "O", "O", "O", "O", "O", "O", "Ti", "Ti", "Ti", "O", "Ge", "O", "Ge", "Ti", "Ti", "Ge", "Ti", "Ti", "Ge", "Ge", "Ge", "Ge", "Ge", "Ge", "Ge", "Ge", "Ge", "Ge", "Ge", "Ge", "Ti", "Ti", "Ti", "Ti", "Ti", "Ti", "Ge", "Ge", "Ge", "Ge", "Ge", "Ge", "Ge", "Ge", "Ge", "Ge", "Ge", "Ge", "Ti", "Ti", "Ti", "Ti", "Ti", "Ti", "Ge", "Ge", "Ge"], "cartesian_positions_angstrom": [[4.878, 2.081, -15.105], [5.014, 10.241, -15.035], [1.725, 6.067, -14.974], [2.837, 3.769, -14.892], [9.034, 11.828, -14.733], [5.381, 7.767, -14.234], [2.918, 0.519, -13.858], [5.893, 4.598, -13.825], [2.58, 8.292, -13.822], [0.904, 2.179, -13.586], [7.052, 10.496, -13.298], [3.62, 5.924, -12.942], [3.537, 2.938, -12.692], [6.905, 6.593, -12.459], [4.171, 11.354, -12.365], [4.96, 0.795, -12.316], [1.721, 2.998, -11.997], [2.794, 10.159, -11.859], [5.815, 10.303, -11.78], [4.09, 4.328, -11.557], [2.457, 6.337, -11.331], [5.973, 6.322, -10.728], [1.443, 0.078, -10.654], [4.569, 0.136, -10.569], [1.553, 3.257, -10.188], [5.968, 9.518, -10.148], [2.912, 9.499, -10.155], [7.477, 8.488, -9.932], [4.443, 8.478, -9.957], [4.561, 3.402, -10.041], [6.061, 2.402, -9.797], [3.084, 2.331, -9.746], [7.581, 6.558, -9.641], [2.996, 0.415, -9.556], [6.065, 0.462, -9.442], [4.669, 6.665, -9.417], [1.555, 4.696, -8.947], [6.048, 10.804, -8.793], [3.015, 10.778, -8.788], [4.564, 4.764, -8.778], [3.034, 6.775, -8.259], [6.109, 6.764, -8.093], [1.501, 0.628, -8.086], [4.568, 0.611, -8.041], [3.035, 4.865, -7.449], [4.548, 10.977, -7.418], [7.593, 10.993, -7.408], [6.073, 4.879, -7.396], [4.562, 9.042, -7.135], [7.605, 9.065, -7.114], [6.073, 2.981, -7.082], [3.038, 2.975, -7.075], [3.038, 8.069, -6.834], [1.518, 1.971, -6.801], [4.555, 1.965, -6.79], [6.092, 8.1, -6.778], [6.066, 11.314, -6.254], [4.541, 5.257, -6.254], [3.045, 11.321, -6.25], [1.532, 5.236, -6.283], [3.037, 7.62, -5.049], [1.518, 1.501, -5.028], [6.079, 7.615, -5.019], [4.557, 1.499, -5.018], [6.076, 10.878, -4.484], [4.557, 4.751, -4.484], [3.038, 10.878, -4.484], [1.519, 4.751, -4.484], [3.038, 3.757, -4.196], [4.557, 9.885, -4.196], [6.076, 3.757, -4.196], [7.596, 9.885, -4.196], [3.038, 1.848, -3.866], [4.557, 7.976, -3.866], [6.076, 1.848, -3.866], [7.596, 7.976, -3.866], [6.076, 12.213, -3.178], [4.557, 6.085, -3.178], [3.038, 12.213, -3.178], [1.519, 6.085, -3.178], [3.038, 8.141, -2.462], [1.519, 2.013, -2.462], [6.076, 8.141, -2.462], [4.557, 2.013, -2.462], [3.038, 6.251, -1.775], [1.519, 0.123, -1.775], [6.076, 6.251, -1.775], [4.557, 0.123, -1.775], [3.038, 4.341, -1.445], [4.557, 10.469, -1.445], [6.076, 4.341, -1.445], [7.596, 10.469, -1.445], [3.038, 9.476, -1.156], [1.519, 3.348, -1.156], [6.076, 9.476, -1.156], [4.557, 3.348, -1.156], [3.038, 0.476, -0.616], [4.557, 6.604, -0.616], [6.076, 0.476, -0.616], [7.596, 6.604, -0.616], [3.038, 9.008, 0.616], [1.519, 2.88, 0.616], [6.076, 9.008, 0.616], [4.557, 2.88, 0.616], [3.038, 0.008, 1.156], [4.557, 6.136, 1.156], [6.076, 0.008, 1.156], [7.596, 6.136, 1.156], [3.038, 5.143, 1.445], [4.557, 11.271, 1.445], [6.076, 5.143, 1.445], [7.596, 11.271, 1.445], [3.038, 3.233, 1.775], [4.557, 9.361, 1.775], [6.076, 3.233, 1.775], [7.596, 9.361, 1.775], [3.038, 1.343, 2.462], [4.557, 7.471, 2.462], [6.076, 1.343, 2.462], [7.596, 7.471, 2.462], [3.038, 9.527, 3.178], [1.519, 3.399, 3.178], [6.076, 9.527, 3.178], [4.557, 3.399, 3.178], [3.038, 7.636, 3.866], [1.519, 1.509, 3.866], [6.076, 7.636, 3.866], [4.557, 1.509, 3.866], [3.038, 5.727, 4.196], [4.557, 11.855, 4.196], [6.076, 5.727, 4.196], [7.596, 11.855, 4.196], [3.038, 10.861, 4.484], [1.519, 4.734, 4.484], [6.076, 10.861, 4.484], [4.557, 4.734, 4.484], [3.043, 1.857, 5.028], [4.555, 7.994, 5.016], [6.075, 1.872, 5.006], [7.596, 7.974, 5.032], [3.045, 10.4, 6.262], [1.518, 4.287, 6.249], [6.077, 10.387, 6.26], [4.551, 4.297, 6.268], [6.082, 1.399, 6.771], [4.551, 7.533, 6.784], [3.056, 1.392, 6.813], [7.589, 7.502, 6.809], [1.525, 0.41, 7.073], [6.057, 6.534, 7.099], [4.573, 0.398, 7.098], [3.046, 6.54, 7.136], [3.027, 4.624, 7.418], [6.074, 4.612, 7.423], [7.592, 10.746, 7.425], [4.568, 10.768, 7.439], [3.04, 2.754, 8.079], [6.092, 2.731, 8.05], [7.612, 8.846, 8.106], [4.54, 8.842, 8.113], [1.498, 4.829, 8.785], [3.043, 10.93, 8.824], [6.059, 10.911, 8.839], [4.563, 4.764, 8.892], [1.515, 2.855, 9.334], [3.054, 9.003, 9.494], [6.104, 9.03, 9.496], [4.463, 2.955, 9.742], [1.534, 0.978, 9.832], [6.139, 7.112, 9.867], [4.431, 1.055, 9.882], [6.011, 0.135, 9.987], [2.996, 7.091, 10.003], [4.579, 6.157, 10.09], [1.509, 6.028, 10.235], [6.022, 12.168, 10.367], [7.625, 9.446, 10.631], [6.175, 3.18, 10.637], [4.599, 9.136, 10.711], [2.843, 3.383, 10.689], [8.943, 11.893, 11.778], [7.344, 5.39, 11.984], [4.649, 6.169, 11.97], [1.392, 3.374, 12.11], [7.867, 10.384, 12.248], [4.483, 8.119, 12.35], [2.145, 1.769, 12.783], [5.6, 11.338, 12.893], [2.984, 9.052, 12.87], [5.2, 2.982, 13.318], [5.884, 5.536, 13.271], [0.549, 0.674, 13.309], [6.27, 8.97, 13.9], [3.309, 1.582, 14.352], [3.608, 9.765, 14.584], [7.721, 11.653, 14.725], [1.559, 3.72, 14.887], [4.476, 7.203, 14.932], [4.716, 4.385, 15.562], [1.45, 0.17, 15.731], [7.605, 8.235, 15.858], [5.494, 1.828, 16.081], [2.444, 5.803, 16.107], [5.53, 10.001, 16.249], [8.649, 10.709, 17.071], [2.534, 2.532, 17.101], [5.657, 6.647, 17.179], [3.577, 0.118, 17.277], [6.629, 4.147, 17.455], [3.631, 8.273, 17.329], [6.641, 9.052, 18.333], [0.549, 0.933, 18.313], [3.627, 4.971, 18.319], [4.645, 10.795, 18.726], [4.653, 2.583, 18.706], [1.686, 6.664, 18.726], [7.646, 11.636, 19.613], [1.61, 3.421, 19.681], [4.622, 7.518, 19.654], [2.559, 9.156, 19.985], [2.556, 0.948, 19.97], [5.621, 5.022, 19.996], [5.624, 9.952, 20.984], [5.624, 1.72, 21.027], [2.577, 5.817, 20.981], [3.618, 11.58, 21.25], [3.64, 3.392, 21.309], [6.666, 7.54, 21.252], [3.57, 8.294, 22.201], [3.613, 0.145, 22.208], [6.694, 4.214, 22.282], [7.717, 10.026, 22.564], [1.677, 1.817, 22.57], [4.657, 5.895, 22.494]]}}, {"contact_face": "(111)", "contact_strains_percent": [2.9, -1.0], "area_angstrom2": 74.5, "formula": "Ga63Ge38O101Ti25", "electron_barrier_eV": 0.16, "hole_barrier_eV": 4.03, "interface_energy_J_per_m2": -0.46, "rough_electron_barriers_at_the_semiconductors_upper_and_lower_faces_from_the_field_in_its_middle_eV": [0.61, -0.28], "k_mesh": [4, 2, 1], "largest_force_eV_per_angstrom": 0.105, "relaxation_settled": true, "thickest_mixed_layer_angstrom": 1.1, "contact_atoms": 63, "contact_atoms_over_3.6_angstrom_from_the_semiconductors": 38, "structure_from_the_learned_potential": {"lattice_angstrom": [[-1.519, 6.128, 0.0], [-12.153, 0.0, 0.0], [3.226, -1.766, 37.68]], "species": ["Ge", "Ge", "Ge", "Ge", "Ge", "Ge", "Ge", "Ge", "Ti", "Ti", "Ge", "Ge", "Ti", "Ge", "Ti", "O", "Ge", "Ti", "Ti", "Ti", "O", "O", "O", "O", "O", "O", "O", "O", "Ga", "O", "Ga", "Ga", "Ga", "O", "O", "O", "Ga", "Ga", "Ga", "Ga", "O", "O", "O", "O", "O", "O", "O", "O", "Ga", "Ga", "Ga", "Ga", "O", "O", "O", "O", "Ga", "Ga", "Ga", "Ga", "O", "O", "O", "O", "O", "O", "O", "O", "Ga", "Ga", "Ga", "Ga", "O", "O", "O", "O", "Ga", "Ga", "Ga", "Ga", "O", "O", "O", "O", "O", "O", "O", "O", "Ga", "Ga", "Ga", "Ga", "O", "O", "O", "O", "Ga", "Ga", "Ga", "Ga", "O", "O", "O", "O", "O", "O", "O", "O", "Ga", "Ga", "Ga", "Ga", "O", "O", "O", "O", "Ga", "Ga", "Ga", "Ga", "O", "O", "O", "O", "O", "O", "O", "O", "Ga", "Ga", "Ga", "Ga", "O", "O", "O", "O", "Ga", "Ga", "Ga", "Ga", "O", "O", "O", "O", "O", "O", "O", "O", "Ga", "Ga", "Ga", "Ga", "O", "O", "O", "O", "Ga", "Ga", "Ga", "Ga", "O", "O", "O", "O", "O", "O", "O", "O", "Ga", "Ga", "Ga", "Ga", "O", "O", "O", "Ga", "Ga", "O", "Ga", "O", "O", "O", "O", "Ti", "Ti", "Ti", "Ti", "Ti", "Ge", "Ti", "Ge", "Ge", "Ge", "Ge", "Ge", "Ge", "Ge", "Ge", "Ge", "Ge", "Ti", "Ti", "Ti", "Ti", "Ti", "Ti", "Ge", "Ge", "Ge", "Ge", "Ge", "Ge", "Ge", "Ge", "Ge", "Ge", "Ge", "Ge", "Ti", "Ti", "Ti", "Ti", "Ti", "Ti", "Ge", "Ge", "Ge"], "cartesian_positions_angstrom": [[-11.114, 5.408, -16.105], [-6.467, 3.264, -15.967], [-12.906, 3.682, -15.91], [-2.059, 1.52, -15.791], [-8.497, 1.66, -15.828], [-5.498, 5.646, -15.521], [-2.704, 5.453, -14.873], [-8.433, 4.74, -14.826], [-6.032, 1.128, -14.458], [-10.621, 3.345, -14.387], [-3.902, 2.6, -14.169], [-11.623, 5.572, -13.647], [-1.286, 3.067, -13.502], [-8.255, 1.667, -13.36], [-6.22, 4.1, -13.272], [-11.878, 2.072, -13.252], [-4.177, 0.477, -12.64], [-9.07, 5.188, -12.344], [-3.384, 5.124, -12.282], [-10.478, 1.474, -12.131], [-10.227, 3.634, -11.938], [-1.809, 3.977, -11.889], [-7.522, 4.15, -11.782], [-4.713, 3.95, -11.763], [-1.525, 0.044, -10.773], [-4.53, 0.268, -10.726], [-10.617, 0.204, -10.73], [-7.639, -0.03, -10.701], [-1.518, 3.352, -10.159], [-12.114, 2.353, -10.152], [-7.594, 3.341, -10.122], [-10.607, 3.435, -10.102], [-4.586, 3.247, -10.042], [-9.12, 2.306, -9.987], [-6.132, 2.289, -9.93], [-3.008, 2.336, -9.905], [-6.062, 0.399, -9.566], [-12.155, 0.431, -9.537], [-3.052, 0.434, -9.528], [-9.111, 0.444, -9.449], [-1.49, 4.684, -8.884], [-7.594, 4.679, -8.844], [-4.56, 4.667, -8.843], [-10.663, 4.7, -8.822], [-1.499, 0.618, -8.188], [-7.6, 0.612, -8.135], [-4.557, 0.61, -8.132], [-10.648, 0.631, -8.137], [-3.048, 4.837, -7.42], [-6.067, 4.857, -7.404], [-12.171, 4.85, -7.398], [-9.099, 4.862, -7.383], [-12.161, 2.92, -7.236], [-9.113, 2.935, -7.204], [-6.069, 2.934, -7.172], [-3.04, 2.923, -7.171], [-1.521, 1.937, -6.818], [-7.591, 1.957, -6.806], [-4.559, 1.936, -6.797], [-10.637, 1.966, -6.803], [-1.531, 5.2, -6.288], [-10.641, 5.193, -6.281], [-7.588, 5.211, -6.274], [-4.547, 5.218, -6.279], [-10.636, 1.489, -5.058], [-7.6, 1.482, -5.056], [-4.558, 1.476, -5.046], [-1.514, 1.484, -5.062], [-1.519, 4.751, -4.484], [-10.634, 4.751, -4.484], [-7.596, 4.751, -4.484], [-4.557, 4.751, -4.484], [-12.153, 3.757, -4.196], [-9.115, 3.757, -4.196], [-6.076, 3.757, -4.196], [-3.038, 3.757, -4.196], [-12.153, 1.848, -3.866], [-9.115, 1.848, -3.866], [-6.076, 1.848, -3.866], [-3.038, 1.848, -3.866], [-1.519, 6.085, -3.178], [-10.634, 6.085, -3.178], [-7.596, 6.085, -3.178], [-4.557, 6.085, -3.178], [-10.634, 2.013, -2.462], [-7.596, 2.013, -2.462], [-4.557, 2.013, -2.462], [-1.519, 2.013, -2.462], [-10.634, 0.123, -1.775], [-7.596, 0.123, -1.775], [-4.557, 0.123, -1.775], [-1.519, 0.123, -1.775], [-12.153, 4.341, -1.445], [-9.115, 4.341, -1.445], [-6.076, 4.341, -1.445], [-3.038, 4.341, -1.445], [-10.634, 3.348, -1.156], [-7.596, 3.348, -1.156], [-4.557, 3.348, -1.156], [-1.519, 3.348, -1.156], [-12.153, 0.476, -0.616], [-9.115, 0.476, -0.616], [-6.076, 0.476, -0.616], [-3.038, 0.476, -0.616], [-10.634, 2.88, 0.616], [-7.596, 2.88, 0.616], [-4.557, 2.88, 0.616], [-1.519, 2.88, 0.616], [-12.153, 0.008, 1.156], [-9.115, 0.008, 1.156], [-6.076, 0.008, 1.156], [-3.038, 0.008, 1.156], [-12.153, 5.143, 1.445], [-9.115, 5.143, 1.445], [-6.076, 5.143, 1.445], [-3.038, 5.143, 1.445], [-12.153, 3.233, 1.775], [-9.115, 3.233, 1.775], [-6.076, 3.233, 1.775], [-3.038, 3.233, 1.775], [-12.153, 1.343, 2.462], [-9.115, 1.343, 2.462], [-6.076, 1.343, 2.462], [-3.038, 1.343, 2.462], [-10.634, 3.399, 3.178], [-7.596, 3.399, 3.178], [-4.557, 3.399, 3.178], [-1.519, 3.399, 3.178], [-10.634, 1.509, 3.866], [-7.596, 1.509, 3.866], [-4.557, 1.509, 3.866], [-1.519, 1.509, 3.866], [-12.153, 5.727, 4.196], [-9.115, 5.727, 4.196], [-6.076, 5.727, 4.196], [-3.038, 5.727, 4.196], [-10.634, 4.734, 4.484], [-7.596, 4.734, 4.484], [-4.557, 4.734, 4.484], [-1.519, 4.734, 4.484], [-12.154, 1.884, 5.01], [-9.107, 1.865, 5.057], [-6.071, 1.877, 5.059], [-3.048, 1.893, 5.026], [-10.618, 4.268, 6.247], [-7.601, 4.337, 6.318], [-4.574, 4.308, 6.295], [-1.514, 4.293, 6.273], [-12.131, 1.36, 6.732], [-3.053, 1.38, 6.751], [-6.085, 1.409, 6.812], [-9.107, 1.413, 6.824], [-1.525, 0.449, 7.102], [-10.622, 0.442, 7.165], [-7.588, 0.468, 7.235], [-4.563, 0.475, 7.248], [-3.028, 4.69, 7.416], [-6.086, 4.694, 7.465], [-12.106, 4.67, 7.428], [-9.165, 4.681, 7.477], [-12.138, 2.684, 8.034], [-3.068, 2.687, 8.113], [-9.088, 2.722, 8.17], [-6.078, 2.725, 8.202], [-1.533, 4.763, 8.773], [-10.646, 4.763, 8.778], [-4.523, 4.79, 8.849], [-7.584, 4.826, 8.928], [-1.486, 2.744, 9.216], [-4.526, 2.874, 9.424], [-10.708, 3.02, 9.417], [-7.611, 2.932, 9.426], [-1.431, 0.943, 9.847], [-10.622, 1.177, 10.111], [-7.648, 1.202, 10.272], [-13.565, 5.948, 10.264], [-4.454, 6.114, 10.278], [-4.591, 1.055, 10.32], [-7.846, 6.034, 10.48], [-12.328, 3.291, 10.576], [-3.002, 3.073, 10.804], [-9.073, 3.209, 10.819], [-5.797, 3.29, 10.889], [-9.256, 1.241, 11.361], [-6.031, 4.846, 11.86], [-1.461, 3.552, 11.851], [-4.366, 2.508, 12.348], [-8.982, 4.091, 12.542], [-3.651, 5.034, 12.841], [-12.084, 0.224, 12.919], [-11.057, 2.612, 13.098], [-11.031, 5.562, 13.298], [-2.02, 1.837, 13.772], [-6.566, 3.67, 13.941], [-4.241, 0.337, 14.045], [-8.52, 2.009, 14.101], [-13.098, 4.287, 14.358], [-3.934, 3.59, 15.2], [-11.485, 1.461, 15.325], [-8.58, 5.663, 14.979], [-2.919, 6.015, 15.502], [-10.434, 3.857, 15.493], [-5.911, 1.868, 15.579], [-5.879, 5.217, 16.488], [-1.293, 3.102, 16.577], [-8.902, 1.113, 16.568], [-3.334, 1.499, 16.713], [-12.36, 5.515, 16.807], [-7.923, 3.577, 16.677], [-3.311, 4.727, 17.781], [-10.893, 2.711, 17.83], [-6.352, 0.642, 17.777], [-5.399, 3.158, 18.091], [-0.8, 1.061, 18.173], [-9.895, 5.194, 18.111], [-3.82, 0.345, 19.051], [-12.937, 4.379, 19.154], [-8.308, 2.273, 19.029], [-2.8, 2.734, 19.436], [-10.413, 0.663, 19.427], [-7.331, 4.772, 19.379], [-5.854, 1.976, 20.391], [-2.718, 5.987, 20.524], [-10.388, 3.976, 20.311], [-4.79, 4.376, 20.715], [-12.437, 2.309, 20.654], [-7.862, 0.242, 20.836]]}, "structure_relaxed_in_r2scan": {"lattice_angstrom": [[-1.519, 6.128, 0.0], [-12.153, 0.0, 0.0], [3.155, -1.853, 37.65]], "species": ["Ge", "Ge", "Ge", "Ge", "Ge", "Ge", "Ge", "Ge", "Ti", "Ti", "Ge", "Ge", "Ti", "Ge", "Ti", "O", "Ge", "Ti", "Ti", "Ti", "O", "O", "O", "O", "O", "O", "O", "O", "Ga", "O", "Ga", "Ga", "Ga", "O", "O", "O", "Ga", "Ga", "Ga", "Ga", "O", "O", "O", "O", "O", "O", "O", "O", "Ga", "Ga", "Ga", "Ga", "O", "O", "O", "O", "Ga", "Ga", "Ga", "Ga", "O", "O", "O", "O", "O", "O", "O", "O", "Ga", "Ga", "Ga", "Ga", "O", "O", "O", "O", "Ga", "Ga", "Ga", "Ga", "O", "O", "O", "O", "O", "O", "O", "O", "Ga", "Ga", "Ga", "Ga", "O", "O", "O", "O", "Ga", "Ga", "Ga", "Ga", "O", "O", "O", "O", "O", "O", "O", "O", "Ga", "Ga", "Ga", "Ga", "O", "O", "O", "O", "Ga", "Ga", "Ga", "Ga", "O", "O", "O", "O", "O", "O", "O", "O", "Ga", "Ga", "Ga", "Ga", "O", "O", "O", "O", "Ga", "Ga", "Ga", "Ga", "O", "O", "O", "O", "O", "O", "O", "O", "Ga", "Ga", "Ga", "Ga", "O", "O", "O", "O", "Ga", "Ga", "Ga", "Ga", "O", "O", "O", "O", "O", "O", "O", "O", "Ga", "Ga", "Ga", "Ga", "O", "O", "O", "Ga", "Ga", "O", "Ga", "O", "O", "O", "O", "Ti", "Ti", "Ti", "Ti", "Ti", "Ge", "Ti", "Ge", "Ge", "Ge", "Ge", "Ge", "Ge", "Ge", "Ge", "Ge", "Ge", "Ti", "Ti", "Ti", "Ti", "Ti", "Ti", "Ge", "Ge", "Ge", "Ge", "Ge", "Ge", "Ge", "Ge", "Ge", "Ge", "Ge", "Ge", "Ti", "Ti", "Ti", "Ti", "Ti", "Ti", "Ge", "Ge", "Ge"], "cartesian_positions_angstrom": [[-11.035, 5.408, -16.118], [-6.442, 3.304, -15.944], [-12.881, 3.693, -15.951], [-1.991, 1.478, -15.786], [-8.483, 1.712, -15.798], [-5.495, 5.685, -15.466], [-2.225, 5.578, -14.778], [-8.441, 4.763, -14.792], [-6.027, 1.186, -14.47], [-10.628, 3.373, -14.427], [-3.909, 2.836, -14.285], [-11.705, 5.552, -13.689], [-1.285, 3.155, -13.514], [-8.249, 1.626, -13.323], [-6.232, 4.181, -13.235], [-11.877, 2.129, -13.28], [-4.14, 0.562, -12.7], [-9.077, 5.128, -12.325], [-3.438, 5.086, -12.372], [-10.529, 1.47, -12.167], [-10.237, 3.596, -11.857], [-1.818, 4.002, -11.866], [-7.536, 4.148, -11.733], [-4.774, 3.928, -11.755], [-1.553, 0.013, -10.758], [-4.543, 0.295, -10.722], [-10.632, 0.238, -10.698], [-7.651, -0.026, -10.656], [-1.538, 3.363, -10.169], [-12.149, 2.35, -10.1], [-7.596, 3.337, -10.094], [-10.614, 3.387, -10.056], [-4.595, 3.25, -10.057], [-9.105, 2.321, -9.842], [-6.135, 2.301, -9.829], [-3.018, 2.35, -9.846], [-6.071, 0.4, -9.597], [-12.196, 0.411, -9.579], [-3.05, 0.429, -9.573], [-9.114, 0.439, -9.461], [-1.499, 4.68, -8.852], [-7.594, 4.687, -8.804], [-4.567, 4.661, -8.816], [-10.672, 4.689, -8.793], [-1.504, 0.613, -8.162], [-7.616, 0.604, -8.091], [-4.551, 0.607, -8.106], [-10.652, 0.623, -8.107], [-3.052, 4.845, -7.434], [-6.069, 4.871, -7.414], [-12.175, 4.864, -7.406], [-9.1, 4.876, -7.384], [-12.161, 2.931, -7.168], [-9.117, 2.956, -7.107], [-6.074, 2.95, -7.091], [-3.041, 2.937, -7.103], [-1.524, 1.936, -6.825], [-7.594, 1.958, -6.805], [-4.561, 1.937, -6.803], [-10.637, 1.959, -6.803], [-1.535, 5.201, -6.268], [-10.646, 5.201, -6.257], [-7.588, 5.223, -6.248], [-4.547, 5.222, -6.258], [-10.637, 1.5, -5.032], [-7.599, 1.495, -5.03], [-4.557, 1.492, -5.025], [-1.514, 1.499, -5.041], [-1.519, 4.751, -4.484], [-10.634, 4.751, -4.484], [-7.596, 4.751, -4.484], [-4.557, 4.751, -4.484], [-12.153, 3.757, -4.196], [-9.115, 3.757, -4.196], [-6.076, 3.757, -4.196], [-3.038, 3.757, -4.196], [-12.153, 1.848, -3.866], [-9.115, 1.848, -3.866], [-6.076, 1.848, -3.866], [-3.038, 1.848, -3.866], [-1.519, 6.085, -3.178], [-10.634, 6.085, -3.178], [-7.596, 6.085, -3.178], [-4.557, 6.085, -3.178], [-10.634, 2.013, -2.462], [-7.596, 2.013, -2.462], [-4.557, 2.013, -2.462], [-1.519, 2.013, -2.462], [-10.634, 0.123, -1.775], [-7.596, 0.123, -1.775], [-4.557, 0.123, -1.775], [-1.519, 0.123, -1.775], [-12.153, 4.341, -1.445], [-9.115, 4.341, -1.445], [-6.076, 4.341, -1.445], [-3.038, 4.341, -1.445], [-10.634, 3.348, -1.156], [-7.596, 3.348, -1.156], [-4.557, 3.348, -1.156], [-1.519, 3.348, -1.156], [-12.153, 0.476, -0.616], [-9.115, 0.476, -0.616], [-6.076, 0.476, -0.616], [-3.038, 0.476, -0.616], [-10.634, 2.88, 0.616], [-7.596, 2.88, 0.616], [-4.557, 2.88, 0.616], [-1.519, 2.88, 0.616], [-12.153, 0.008, 1.156], [-9.115, 0.008, 1.156], [-6.076, 0.008, 1.156], [-3.038, 0.008, 1.156], [-12.153, 5.143, 1.445], [-9.115, 5.143, 1.445], [-6.076, 5.143, 1.445], [-3.038, 5.143, 1.445], [-12.153, 3.233, 1.775], [-9.115, 3.233, 1.775], [-6.076, 3.233, 1.775], [-3.038, 3.233, 1.775], [-12.153, 1.343, 2.462], [-9.115, 1.343, 2.462], [-6.076, 1.343, 2.462], [-3.038, 1.343, 2.462], [-10.634, 3.399, 3.178], [-7.596, 3.399, 3.178], [-4.557, 3.399, 3.178], [-1.519, 3.399, 3.178], [-10.634, 1.509, 3.866], [-7.596, 1.509, 3.866], [-4.557, 1.509, 3.866], [-1.519, 1.509, 3.866], [-12.153, 5.727, 4.196], [-9.115, 5.727, 4.196], [-6.076, 5.727, 4.196], [-3.038, 5.727, 4.196], [-10.634, 4.734, 4.484], [-7.596, 4.734, 4.484], [-4.557, 4.734, 4.484], [-1.519, 4.734, 4.484], [-12.153, 1.862, 4.997], [-9.111, 1.841, 5.035], [-6.077, 1.86, 5.036], [-3.044, 1.874, 5.006], [-10.622, 4.258, 6.229], [-7.61, 4.308, 6.282], [-4.574, 4.271, 6.262], [-1.516, 4.271, 6.248], [-12.142, 1.345, 6.741], [-3.049, 1.377, 6.757], [-6.086, 1.408, 6.815], [-9.117, 1.388, 6.821], [-1.532, 0.413, 7.045], [-10.629, 0.409, 7.113], [-7.59, 0.445, 7.183], [-4.566, 0.435, 7.117], [-3.028, 4.658, 7.422], [-6.092, 4.666, 7.456], [-12.117, 4.636, 7.437], [-9.164, 4.66, 7.48], [-12.159, 2.663, 8.03], [-3.036, 2.69, 8.092], [-9.112, 2.703, 8.135], [-6.101, 2.732, 8.169], [-1.522, 4.761, 8.751], [-10.653, 4.737, 8.75], [-4.52, 4.759, 8.797], [-7.593, 4.802, 8.866], [-1.494, 2.707, 9.266], [-4.524, 2.89, 9.434], [-10.73, 3.014, 9.458], [-7.655, 2.921, 9.387], [-1.437, 0.897, 9.845], [-10.614, 1.192, 10.135], [-7.606, 1.245, 10.291], [-13.542, 5.947, 10.246], [-4.529, 6.108, 10.28], [-4.594, 1.069, 9.941], [-7.709, 6.123, 10.431], [-12.332, 3.282, 10.569], [-2.941, 3.046, 10.837], [-9.055, 3.266, 10.798], [-5.631, 3.268, 11.013], [-9.223, 1.346, 11.404], [-6.004, 4.81, 11.956], [-1.438, 3.605, 11.889], [-4.273, 2.584, 12.432], [-9.002, 4.134, 12.553], [-3.602, 5.044, 12.975], [-12.106, 0.304, 12.908], [-11.044, 2.684, 13.144], [-10.931, 5.829, 13.464], [-1.958, 1.933, 13.885], [-6.502, 3.772, 14.082], [-4.103, 0.376, 14.084], [-8.474, 2.097, 14.109], [-13.053, 4.417, 14.37], [-3.868, 3.598, 15.199], [-11.474, 1.505, 15.361], [-8.444, 5.623, 15.03], [-2.9, 6.057, 15.561], [-10.449, 3.907, 15.49], [-5.9, 1.832, 15.586], [-5.895, 5.194, 16.511], [-1.328, 3.11, 16.559], [-8.904, 1.069, 16.49], [-3.362, 1.491, 16.756], [-12.435, 5.557, 16.857], [-7.95, 3.539, 16.725], [-3.354, 4.736, 17.804], [-10.902, 2.706, 17.818], [-6.366, 0.61, 17.763], [-5.402, 3.11, 18.067], [-0.832, 1.06, 18.18], [-9.92, 5.178, 18.087], [-3.819, 0.287, 19.074], [-12.958, 4.355, 19.175], [-8.329, 2.241, 19.014], [-2.83, 2.729, 19.439], [-10.434, 0.653, 19.386], [-7.363, 4.732, 19.356], [-5.861, 1.933, 20.378], [-2.731, 5.929, 20.557], [-10.382, 3.932, 20.306], [-4.815, 4.321, 20.709], [-12.466, 2.256, 20.681], [-7.882, 0.204, 20.705]]}}, {"contact_face": "(111)", "contact_strains_percent": [2.9, -1.0], "area_angstrom2": 74.5, "formula": "Ga64Ge38O100Ti25", "electron_barrier_eV": -0.02, "hole_barrier_eV": 4.2, "interface_energy_J_per_m2": 0.07, "rough_electron_barriers_at_the_semiconductors_upper_and_lower_faces_from_the_field_in_its_middle_eV": [0.1, -0.14], "depth_of_the_deepest_atom_whose_bonding_differs_from_the_bulks_angstrom": 3.4, "k_mesh": [4, 2, 1], "largest_force_eV_per_angstrom": 0.128, "relaxation_settled": true, "thickest_mixed_layer_angstrom": 1.7, "contact_atoms": 63, "contact_atoms_over_3.6_angstrom_from_the_semiconductors": 34, "structure_from_the_learned_potential": {"lattice_angstrom": [[-1.519, 6.128, 0.0], [-12.153, 0.0, 0.0], [-5.923, 0.222, 37.402]], "species": ["Ge", "Ge", "Ge", "Ge", "Ge", "Ge", "Ge", "Ge", "Ge", "Ti", "Ti", "Ti", "Ge", "Ti", "Ti", "Ge", "Ti", "O", "O", "O", "O", "O", "O", "O", "O", "Ga", "Ga", "O", "Ga", "O", "Ga", "O", "O", "Ga", "Ga", "Ga", "Ga", "O", "O", "O", "O", "O", "O", "O", "O", "Ga", "Ga", "Ga", "Ga", "O", "O", "O", "O", "Ga", "Ga", "Ga", "Ga", "O", "O", "O", "O", "O", "O", "O", "O", "Ga", "Ga", "Ga", "Ga", "O", "O", "O", "O", "Ga", "Ga", "Ga", "Ga", "O", "O", "O", "O", "O", "O", "O", "O", "Ga", "Ga", "Ga", "Ga", "O", "O", "O", "O", "Ga", "Ga", "Ga", "Ga", "O", "O", "O", "O", "O", "O", "O", "O", "Ga", "Ga", "Ga", "Ga", "O", "O", "O", "O", "Ga", "Ga", "Ga", "Ga", "O", "O", "O", "O", "O", "O", "O", "O", "Ga", "Ga", "Ga", "Ga", "O", "O", "O", "O", "Ga", "Ga", "Ga", "Ga", "O", "O", "O", "O", "O", "O", "O", "O", "Ga", "Ga", "Ga", "Ga", "O", "O", "O", "O", "Ga", "Ga", "Ga", "Ga", "O", "O", "O", "O", "O", "O", "O", "O", "Ga", "Ga", "Ga", "Ga", "O", "Ti", "O", "O", "Ga", "O", "Ga", "O", "O", "O", "O", "Ga", "Ga", "Ti", "Ti", "Ti", "Ti", "Ge", "Ti", "Ti", "Ge", "Ge", "Ge", "Ge", "Ge", "Ge", "Ge", "Ge", "Ge", "Ge", "Ge", "Ti", "Ti", "Ti", "Ti", "Ti", "Ti", "Ge", "Ge", "Ge", "Ge", "Ge", "Ge", "Ge", "Ge", "Ge", "Ge", "Ge", "Ge", "Ti", "Ti", "Ti", "Ti", "Ti", "Ti", "Ge", "Ge", "Ge"], "cartesian_positions_angstrom": [[-1.25, 2.838, -15.482], [-8.925, 0.749, -15.335], [-5.855, 4.783, -15.259], [-6.944, 2.353, -15.104], [-2.374, 0.27, -15.004], [-11.38, 4.337, -14.945], [-3.906, 3.33, -14.148], [-8.419, 5.254, -14.167], [-11.238, 1.11, -13.948], [-1.76, 4.765, -13.783], [-4.941, 0.834, -13.8], [-9.34, 2.951, -13.399], [-1.355, 1.722, -13.189], [-6.349, 3.455, -12.894], [-11.156, 5.561, -12.569], [-7.458, 0.922, -12.46], [-4.157, 5.747, -12.218], [-4.217, 0.498, -12.091], [-10.552, 3.831, -11.955], [-1.569, 4.337, -11.987], [-7.875, 3.733, -11.856], [-5.008, 4.125, -11.6], [-10.464, 0.052, -10.868], [-7.508, 0.183, -10.664], [-1.69, 0.044, -10.634], [-1.516, 3.412, -10.396], [-10.655, 3.302, -10.185], [-12.201, 2.288, -10.12], [-7.653, 3.333, -10.085], [-3.036, 2.374, -10.048], [-4.576, 3.348, -10.0], [-6.093, 2.318, -9.886], [-9.148, 2.32, -9.819], [-12.071, 0.369, -9.761], [-9.113, 0.416, -9.541], [-6.207, 0.503, -9.336], [-2.891, 0.607, -9.283], [-1.501, 4.686, -8.994], [-10.598, 4.656, -8.886], [-7.505, 4.736, -8.888], [-4.583, 4.735, -8.778], [-4.544, 0.692, -8.257], [-10.645, 0.596, -8.212], [-7.633, 0.597, -8.052], [-1.459, 0.636, -8.066], [-12.153, 4.845, -7.484], [-3.024, 4.864, -7.414], [-6.066, 4.817, -7.408], [-9.153, 4.83, -7.367], [-3.033, 2.923, -7.234], [-12.121, 2.935, -7.239], [-6.083, 2.903, -7.172], [-9.114, 2.933, -7.142], [-10.635, 1.91, -6.845], [-4.545, 1.97, -6.788], [-1.482, 2.01, -6.783], [-7.613, 1.96, -6.751], [-1.504, 5.143, -6.31], [-10.666, 5.207, -6.284], [-7.584, 5.199, -6.298], [-4.564, 5.21, -6.276], [-10.639, 1.481, -5.075], [-7.592, 1.456, -5.028], [-4.554, 1.468, -5.061], [-1.519, 1.494, -5.054], [-1.519, 4.751, -4.484], [-10.634, 4.751, -4.484], [-7.596, 4.751, -4.484], [-4.557, 4.751, -4.484], [-12.153, 3.757, -4.196], [-9.115, 3.757, -4.196], [-6.076, 3.757, -4.196], [-3.038, 3.757, -4.196], [-12.153, 1.848, -3.866], [-9.115, 1.848, -3.866], [-6.076, 1.848, -3.866], [-3.038, 1.848, -3.866], [-1.519, 6.085, -3.178], [-10.634, 6.085, -3.178], [-7.596, 6.085, -3.178], [-4.557, 6.085, -3.178], [-10.634, 2.013, -2.462], [-7.596, 2.013, -2.462], [-4.557, 2.013, -2.462], [-1.519, 2.013, -2.462], [-10.634, 0.123, -1.775], [-7.596, 0.123, -1.775], [-4.557, 0.123, -1.775], [-1.519, 0.123, -1.775], [-12.153, 4.341, -1.445], [-9.115, 4.341, -1.445], [-6.076, 4.341, -1.445], [-3.038, 4.341, -1.445], [-10.634, 3.348, -1.156], [-7.596, 3.348, -1.156], [-4.557, 3.348, -1.156], [-1.519, 3.348, -1.156], [-12.153, 0.476, -0.616], [-9.115, 0.476, -0.616], [-6.076, 0.476, -0.616], [-3.038, 0.476, -0.616], [-10.634, 2.88, 0.616], [-7.596, 2.88, 0.616], [-4.557, 2.88, 0.616], [-1.519, 2.88, 0.616], [-12.153, 0.008, 1.156], [-9.115, 0.008, 1.156], [-6.076, 0.008, 1.156], [-3.038, 0.008, 1.156], [-12.153, 5.143, 1.445], [-9.115, 5.143, 1.445], [-6.076, 5.143, 1.445], [-3.038, 5.143, 1.445], [-12.153, 3.233, 1.775], [-9.115, 3.233, 1.775], [-6.076, 3.233, 1.775], [-3.038, 3.233, 1.775], [-12.153, 1.343, 2.462], [-9.115, 1.343, 2.462], [-6.076, 1.343, 2.462], [-3.038, 1.343, 2.462], [-10.634, 3.399, 3.178], [-7.596, 3.399, 3.178], [-4.557, 3.399, 3.178], [-1.519, 3.399, 3.178], [-10.634, 1.509, 3.866], [-7.596, 1.509, 3.866], [-4.557, 1.509, 3.866], [-1.519, 1.509, 3.866], [-12.153, 5.727, 4.196], [-9.115, 5.727, 4.196], [-6.076, 5.727, 4.196], [-3.038, 5.727, 4.196], [-10.634, 4.734, 4.484], [-7.596, 4.734, 4.484], [-4.557, 4.734, 4.484], [-1.519, 4.734, 4.484], [-12.149, 1.871, 5.032], [-9.11, 1.866, 5.077], [-6.071, 1.871, 5.079], [-3.054, 1.874, 5.036], [-10.614, 4.293, 6.273], [-7.608, 4.317, 6.312], [-4.618, 4.351, 6.317], [-1.45, 4.24, 6.238], [-3.058, 1.281, 6.743], [-12.139, 1.366, 6.768], [-6.115, 1.443, 6.847], [-9.107, 1.442, 6.856], [-1.507, 0.37, 7.025], [-7.604, 0.451, 7.24], [-10.621, 0.444, 7.216], [-4.6, 0.464, 7.309], [-2.991, 4.597, 7.255], [-12.121, 4.67, 7.408], [-9.131, 4.648, 7.455], [-6.144, 4.685, 7.51], [-3.046, 2.705, 7.962], [-12.115, 2.723, 8.06], [-6.126, 2.798, 8.217], [-9.127, 2.753, 8.231], [-10.673, 4.74, 8.808], [-1.665, 4.777, 8.77], [-7.642, 4.865, 8.957], [-4.521, 4.756, 9.041], [-4.476, 2.882, 9.245], [-1.474, 2.826, 9.253], [-10.697, 2.787, 9.537], [-7.708, 3.043, 9.71], [-1.537, 0.991, 9.648], [-2.994, 5.45, 10.05], [-7.721, 1.135, 10.137], [-10.503, 0.999, 10.242], [-10.623, 5.804, 10.289], [-4.691, 1.411, 10.289], [-6.105, 0.117, 10.369], [-2.823, 3.272, 10.569], [-12.261, 3.222, 10.655], [-9.37, 3.252, 10.95], [-6.531, 3.405, 11.298], [-3.345, 1.519, 11.722], [-12.893, 6.069, 11.758], [-9.121, 1.566, 12.016], [-1.397, 3.466, 12.08], [-6.051, 5.058, 12.17], [-10.582, 4.302, 12.625], [-8.536, 5.997, 12.848], [-6.061, 2.315, 12.97], [-1.536, 0.114, 13.114], [-3.926, 3.764, 13.246], [-11.617, 1.873, 13.312], [-8.598, 2.826, 14.158], [-4.048, 0.607, 14.259], [-13.055, 4.729, 14.271], [-9.449, 0.171, 14.502], [-1.973, 2.24, 14.619], [-6.529, 4.265, 14.643], [-3.536, 5.015, 15.565], [-6.598, 0.946, 15.437], [-11.072, 2.958, 15.637], [-4.583, 2.62, 15.896], [-9.119, 4.67, 15.909], [-12.137, 0.58, 15.864], [-1.549, 3.414, 16.885], [-6.129, 5.443, 16.891], [-9.14, 1.331, 16.869], [-2.588, 0.971, 17.139], [-7.122, 2.964, 17.136], [-11.687, 5.065, 17.128], [-4.12, 3.846, 18.159], [-8.65, 5.871, 18.166], [-11.697, 1.796, 18.163], [-2.063, 5.462, 18.464], [-5.101, 1.377, 18.478], [-9.632, 3.384, 18.483], [-2.089, 2.136, 19.434], [-6.647, 4.223, 19.409], [-9.673, 0.096, 19.441], [-4.639, 5.871, 19.791], [-7.663, 1.759, 19.774], [-12.237, 3.82, 19.783], [-12.257, 0.512, 20.766], [-4.641, 2.557, 20.774], [-9.196, 4.611, 20.743], [-2.656, 4.223, 20.96], [-5.647, 0.162, 21.117], [-10.181, 2.16, 21.062]]}, "structure_relaxed_in_r2scan": {"lattice_angstrom": [[-1.519, 6.128, 0.0], [-12.153, 0.0, 0.0], [-5.92, 0.227, 37.327]], "species": ["Ge", "Ge", "Ge", "Ge", "Ge", "Ge", "Ge", "Ge", "Ge", "Ti", "Ti", "Ti", "Ge", "Ti", "Ti", "Ge", "Ti", "O", "O", "O", "O", "O", "O", "O", "O", "Ga", "Ga", "O", "Ga", "O", "Ga", "O", "O", "Ga", "Ga", "Ga", "Ga", "O", "O", "O", "O", "O", "O", "O", "O", "Ga", "Ga", "Ga", "Ga", "O", "O", "O", "O", "Ga", "Ga", "Ga", "Ga", "O", "O", "O", "O", "O", "O", "O", "O", "Ga", "Ga", "Ga", "Ga", "O", "O", "O", "O", "Ga", "Ga", "Ga", "Ga", "O", "O", "O", "O", "O", "O", "O", "O", "Ga", "Ga", "Ga", "Ga", "O", "O", "O", "O", "Ga", "Ga", "Ga", "Ga", "O", "O", "O", "O", "O", "O", "O", "O", "Ga", "Ga", "Ga", "Ga", "O", "O", "O", "O", "Ga", "Ga", "Ga", "Ga", "O", "O", "O", "O", "O", "O", "O", "O", "Ga", "Ga", "Ga", "Ga", "O", "O", "O", "O", "Ga", "Ga", "Ga", "Ga", "O", "O", "O", "O", "O", "O", "O", "O", "Ga", "Ga", "Ga", "Ga", "O", "O", "O", "O", "Ga", "Ga", "Ga", "Ga", "O", "O", "O", "O", "O", "O", "O", "O", "Ga", "Ga", "Ga", "Ga", "O", "Ti", "O", "O", "Ga", "O", "Ga", "O", "O", "O", "O", "Ga", "Ga", "Ti", "Ti", "Ti", "Ti", "Ge", "Ti", "Ti", "Ge", "Ge", "Ge", "Ge", "Ge", "Ge", "Ge", "Ge", "Ge", "Ge", "Ge", "Ti", "Ti", "Ti", "Ti", "Ti", "Ti", "Ge", "Ge", "Ge", "Ge", "Ge", "Ge", "Ge", "Ge", "Ge", "Ge", "Ge", "Ge", "Ti", "Ti", "Ti", "Ti", "Ti", "Ti", "Ge", "Ge", "Ge"], "cartesian_positions_angstrom": [[-1.222, 2.884, -15.475], [-8.906, 0.737, -15.332], [-5.791, 4.867, -15.28], [-6.928, 2.397, -15.118], [-2.297, 0.318, -15.036], [-11.339, 4.351, -14.93], [-3.877, 3.418, -14.133], [-8.337, 5.294, -14.142], [-11.205, 1.194, -13.985], [-1.722, 4.807, -13.688], [-4.904, 0.926, -13.781], [-9.331, 3.032, -13.374], [-1.363, 1.749, -13.177], [-6.369, 3.526, -12.933], [-11.087, 5.599, -12.646], [-7.454, 0.984, -12.526], [-4.184, 5.757, -12.252], [-4.22, 0.528, -12.065], [-10.547, 3.87, -11.93], [-1.645, 4.39, -11.888], [-7.883, 3.726, -11.823], [-5.036, 4.146, -11.556], [-10.451, 0.067, -10.867], [-7.512, 0.211, -10.652], [-1.702, 0.048, -10.601], [-1.521, 3.382, -10.366], [-10.646, 3.308, -10.196], [-12.194, 2.288, -10.068], [-7.641, 3.313, -10.082], [-3.04, 2.381, -9.95], [-4.584, 3.348, -10.01], [-6.087, 2.331, -9.762], [-9.154, 2.336, -9.746], [-12.068, 0.328, -9.906], [-9.119, 0.426, -9.568], [-6.216, 0.493, -9.345], [-2.884, 0.594, -9.27], [-1.5, 4.694, -8.953], [-10.604, 4.655, -8.859], [-7.532, 4.715, -8.84], [-4.581, 4.717, -8.742], [-4.546, 0.667, -8.215], [-10.623, 0.59, -8.179], [-7.617, 0.592, -8.021], [-1.515, 0.637, -7.996], [-12.156, 4.864, -7.5], [-3.021, 4.884, -7.42], [-6.069, 4.823, -7.408], [-9.154, 4.828, -7.386], [-3.039, 2.952, -7.141], [-12.125, 2.951, -7.168], [-6.084, 2.919, -7.07], [-9.116, 2.94, -7.061], [-10.637, 1.906, -6.857], [-4.547, 1.966, -6.796], [-1.49, 2.018, -6.773], [-7.613, 1.95, -6.753], [-1.503, 5.161, -6.283], [-10.659, 5.208, -6.262], [-7.587, 5.205, -6.271], [-4.572, 5.218, -6.246], [-10.64, 1.5, -5.051], [-7.594, 1.472, -5.0], [-4.554, 1.487, -5.036], [-1.518, 1.512, -5.02], [-1.519, 4.751, -4.484], [-10.634, 4.751, -4.484], [-7.596, 4.751, -4.484], [-4.557, 4.751, -4.484], [-12.153, 3.757, -4.196], [-9.115, 3.757, -4.196], [-6.076, 3.757, -4.196], [-3.038, 3.757, -4.196], [-12.153, 1.848, -3.866], [-9.115, 1.848, -3.866], [-6.076, 1.848, -3.866], [-3.038, 1.848, -3.866], [-1.519, 6.085, -3.178], [-10.634, 6.085, -3.178], [-7.596, 6.085, -3.178], [-4.557, 6.085, -3.178], [-10.634, 2.013, -2.462], [-7.596, 2.013, -2.462], [-4.557, 2.013, -2.462], [-1.519, 2.013, -2.462], [-10.634, 0.123, -1.775], [-7.596, 0.123, -1.775], [-4.557, 0.123, -1.775], [-1.519, 0.123, -1.775], [-12.153, 4.341, -1.445], [-9.115, 4.341, -1.445], [-6.076, 4.341, -1.445], [-3.038, 4.341, -1.445], [-10.634, 3.348, -1.156], [-7.596, 3.348, -1.156], [-4.557, 3.348, -1.156], [-1.519, 3.348, -1.156], [-12.153, 0.476, -0.616], [-9.115, 0.476, -0.616], [-6.076, 0.476, -0.616], [-3.038, 0.476, -0.616], [-10.634, 2.88, 0.616], [-7.596, 2.88, 0.616], [-4.557, 2.88, 0.616], [-1.519, 2.88, 0.616], [-12.153, 0.008, 1.156], [-9.115, 0.008, 1.156], [-6.076, 0.008, 1.156], [-3.038, 0.008, 1.156], [-12.153, 5.143, 1.445], [-9.115, 5.143, 1.445], [-6.076, 5.143, 1.445], [-3.038, 5.143, 1.445], [-12.153, 3.233, 1.775], [-9.115, 3.233, 1.775], [-6.076, 3.233, 1.775], [-3.038, 3.233, 1.775], [-12.153, 1.343, 2.462], [-9.115, 1.343, 2.462], [-6.076, 1.343, 2.462], [-3.038, 1.343, 2.462], [-10.634, 3.399, 3.178], [-7.596, 3.399, 3.178], [-4.557, 3.399, 3.178], [-1.519, 3.399, 3.178], [-10.634, 1.509, 3.866], [-7.596, 1.509, 3.866], [-4.557, 1.509, 3.866], [-1.519, 1.509, 3.866], [-12.153, 5.727, 4.196], [-9.115, 5.727, 4.196], [-6.076, 5.727, 4.196], [-3.038, 5.727, 4.196], [-10.634, 4.734, 4.484], [-7.596, 4.734, 4.484], [-4.557, 4.734, 4.484], [-1.519, 4.734, 4.484], [-12.148, 1.856, 5.007], [-9.109, 1.851, 5.051], [-6.072, 1.849, 5.052], [-3.052, 1.853, 5.009], [-10.614, 4.291, 6.258], [-7.606, 4.292, 6.286], [-4.611, 4.328, 6.275], [-1.454, 4.227, 6.211], [-3.054, 1.288, 6.748], [-12.139, 1.368, 6.77], [-6.103, 1.441, 6.853], [-9.099, 1.436, 6.858], [-1.505, 0.364, 6.959], [-7.594, 0.436, 7.179], [-10.615, 0.433, 7.139], [-4.597, 0.431, 7.226], [-2.995, 4.596, 7.262], [-12.128, 4.667, 7.43], [-9.122, 4.626, 7.476], [-6.136, 4.656, 7.52], [-3.037, 2.709, 7.931], [-12.109, 2.72, 8.037], [-6.088, 2.782, 8.184], [-9.134, 2.73, 8.215], [-10.654, 4.738, 8.792], [-1.626, 4.806, 8.709], [-7.645, 4.829, 8.926], [-4.497, 4.774, 8.914], [-4.438, 2.918, 9.262], [-1.464, 2.873, 9.254], [-10.711, 2.763, 9.56], [-7.727, 3.026, 9.756], [-1.561, 1.025, 9.597], [-3.024, 5.492, 10.044], [-7.689, 1.115, 10.125], [-10.5, 0.97, 10.226], [-10.587, 5.798, 10.294], [-4.662, 1.43, 10.244], [-6.054, 0.117, 10.413], [-2.838, 3.397, 10.499], [-12.272, 3.242, 10.623], [-9.371, 3.216, 10.953], [-6.531, 3.36, 11.282], [-3.35, 1.357, 11.697], [-12.922, 6.024, 11.744], [-9.172, 1.514, 12.032], [-1.452, 3.352, 12.064], [-6.089, 4.979, 12.19], [-10.554, 4.239, 12.646], [-8.572, 5.905, 13.076], [-6.108, 2.251, 12.932], [-1.564, 0.094, 13.112], [-3.959, 3.704, 13.256], [-11.646, 1.84, 13.269], [-8.637, 2.708, 14.195], [-4.104, 0.564, 14.238], [-13.136, 4.653, 14.263], [-9.56, 0.127, 14.478], [-2.046, 2.189, 14.601], [-6.582, 4.21, 14.623], [-3.582, 5.026, 15.513], [-6.636, 0.932, 15.495], [-11.164, 2.992, 15.557], [-4.589, 2.602, 15.841], [-9.125, 4.648, 15.856], [-12.164, 0.572, 15.819], [-1.554, 3.438, 16.843], [-6.141, 5.453, 16.844], [-9.161, 1.391, 16.787], [-2.579, 0.966, 17.13], [-7.13, 2.998, 17.145], [-11.689, 5.101, 17.118], [-4.109, 3.839, 18.111], [-8.665, 5.891, 18.12], [-11.703, 1.824, 18.102], [-2.08, 5.502, 18.4], [-5.094, 1.388, 18.43], [-9.655, 3.431, 18.414], [-2.09, 2.177, 19.384], [-6.637, 4.252, 19.366], [-9.688, 0.161, 19.394], [-4.622, 5.885, 19.728], [-7.66, 1.8, 19.706], [-12.23, 3.858, 19.717], [-12.243, 0.583, 20.69], [-4.617, 2.618, 20.72], [-9.191, 4.666, 20.672], [-2.62, 4.301, 20.907], [-5.636, 0.222, 21.035], [-10.156, 2.232, 20.995]]}}], "notes_on_the_results": {"notes": ["in cells 1 and 3 one or more of the contact's atoms have at least four O neighbours, as in their oxide, which the mixed layer's thickness can miss; the barrier is that of this reacted interface", "in cells 1 and 2 the two interfaces together hold much more O than the semiconductor's formula gives, as the search could add and remove atoms; a real contact with less O to draw on could have another barrier", "at electron barriers under 0.31 eV the Fermi level is inside r²SCAN's own conduction band, whose electrons may hold the barrier up", "in 1 of its 3 cells the two crystals have mixed, so the interface isn't abrupt: the barrier there is that of the mixed layer found, and not of the contact's own crystal and face, and the interface energy includes the heat of that reaction, as far as this thin cell and short search let it go", "the search could add or remove atoms at the chemical potentials given, as if from a reservoir, and the interface energy includes what that gained; had the two crystals been their only source, with pure elements left over, the same cells would give 1.09 J/m², or less if those elements reacted in turn", "the valence edge is the highest level on the k-mesh, without spin–orbit coupling, so the gap and the hole barrier may be a little over this method's converged values"]}, "run_times": ["structure search with the learned potential PET-MAD, 4 runs (222 to 234 atoms): 978 to 1,250 s each on 16 vCPUs (AMD EPYC, Intel Xeon).", "r²SCAN relaxation, 3 runs (227 to 234 atoms): 617 to 1,033 s each on 16 vCPUs (AMD EPYC, Intel Xeon).", "r²SCAN single point (234 atoms): 746 s on 16 vCPUs (AMD EPYC).", "r²SCAN single point, 2 runs (227 atoms): 160 to 597 s each on 16 vCPUs (AMD EPYC, Intel Xeon)."]}